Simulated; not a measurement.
{"formula": "Mo2SeS3", "space_group": "P3m1", "property": "core-level binding energy in X-ray photoemission", "of": {"line": "Mo 3d5/2"}, "method": {"name": "HSE06 without the valence electrons' spin–orbit coupling, with a core electron taken out of one atom in a supercell of 54 atoms, and the valence electrons relaxed (ΔSCF)", "program": "dft", "known_error": "In our tests without moments, this calculation in HSE06 put 15 measured lines of elements past Ti too low by 0.4 to 2.8 eV, so only differences between one element's crystals should be set against measurements."}, "notes": ["The hole leaves the supercell charged. The DFT code adds 0.13 eV for its periodic images, with the electrons' permittivity of 6.1 to 15.1 that it gives in r²SCAN.", "Counted from the valence band's top, an energy tells as much of that top as of the atom's charge, and a spectrum that is counted from the Fermi level would lie higher.", "The sites of Mo are numbered as the structure lists them, and a value without a site is the mean over its atoms.", "The energies are the calculation's own, with no measured line to set their scale. In the supercell, the DFT code's search for a lower state of the electrons was off. Satellites, vibrations and surfaces are left out."], "caution": "The crystal's structure or ground state is in some doubt; see the notes after the results.", "structure": {"cell": {"a": 3.205, "c": 12.595}, "sites": [["Mo", "1a", 0, 0, 0], ["Mo", "1b", "1/3", "2/3", 0.4899], ["Se", "1a", 0, 0, 0.6252], ["S", "1a", 0, 0, 0.3682], ["S", "1b", "1/3", "2/3", 0.1228], ["S", "1b", "1/3", "2/3", 0.8773]], "relaxed_in": "r²SCAN+rVV10", "starting_structure": "a calculated one from the Materials Project"}, "values": {"binding_energy_from_the_valence_band_top_eV": 227.62, "binding_energy_from_the_valence_band_top_by_site_eV": {"Mo1": 228.02, "Mo2": 227.23}, "counted_from": "the valence band's top"}, "ground_state": {"method": "r²SCAN+rVV10", "program": "dft", "energy_above_hull_meV_per_atom": 7, "magnetic_order": "none"}, "notes_on_the_results": {"notes": ["The same calculation in plain r²SCAN gives a mean of 229.30 eV. Part of that difference is the core's own, and alike in all of the element's crystals.", "The remaining notes are on the crystal's structure and ground state.", "An estimate puts this formula's other structure higher. It rests on a stored DFT result in the DFT code's r²SCAN, shifted by a fit to the scale of the DFT code's r²SCAN+rVV10. Only the shift depends on a structure that a learned potential relaxed.", "At its size, the gap in r²SCAN+rVV10 is typically 20 to 40% too narrow, by our tests, and can be under half the real one."]}, "run_times": {"this_property": ["HSE06 single point (6 atoms, 98 k-points): 12 s on 16 vCPUs (AMD EPYC).", "r²SCAN DFPT permittivity and Born charges with their ground state (6 atoms, 363 k-points, further k-points of its own for the field's response): 16 s on 16 vCPUs (AMD EPYC).", "pydefect, image-charge correction: 2 s on 4 vCPUs (AMD EPYC).", "HSE06 ΔSCF core-level binding energy from a ground state and a spin-polarised core-hole run, 2 runs (54 atoms, 9 k-points): 34 min each on 16 vCPUs (AMD EPYC).", "r²SCAN+rVV10 single point (6 atoms, 81 k-points): 9 s on 4 vCPUs (AMD EPYC).", "r²SCAN single point (6 atoms, 81 k-points): 10 s on 4 vCPUs (AMD EPYC).", "r²SCAN ΔSCF core-level binding energy from a ground state and a spin-polarised core-hole run, 2 runs (54 atoms, 9 k-points): 89 to 91 s each on 16 vCPUs (AMD EPYC).", "Together these used 19 vCPU-hours."]}}